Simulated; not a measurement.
{"formula": "Sr3Pt2Sn3", "space_group": "Cmcm", "property": "Bader charges", "method": {"name": "r²SCAN, with Bader's analysis of the density", "program": "our DFT code", "known_error": "In our tests on over 100 crystals, our DFT code's and VASP's mean charges of an element differed by 0.01 e in the median, and by about 0.3 e at most, in perchlorates, where our DFT code's match a calculation with all the electrons."}, "notes": ["Sites are numbered by element in the order of the structure's list, and are given only where an element's atoms differ by 0.05 e or more.", "A Bader charge is not an oxidation state: in a salt it's usually smaller, and in an alloy it also counts how the atoms share the space.", "Our own script averages the atoms' charges, and gives any maximum of the density on a bond between two like atoms of a non-metal or metalloid to those atoms.", "Electrons between the atoms, as in an electride, count as an atom's unless the density has a maximum there.", "The values leave out spin–orbit coupling."], "values": {"mean_charges_e": {"Sr": 1.36, "Pt": -1.53, "Sn": -0.34}, "charges_of_unlike_sites_e": {"Sn1": -0.93, "Sn2": -0.04}, "mean_basin_volumes_Å3": {"Sr": 20.3, "Pt": 31.3, "Sn": 31.7}}, "structure": {"cell": {"a": 4.695, "b": 11.563, "c": 16.105}, "sites": [["Sr", "4c", 0, 0.1389, 0.25], ["Sr", "8f", 0, 0.4274, 0.1106], ["Pt", "8f", 0, 0.287, 0.6044], ["Sn", "4c", 0, 0.8382, 0.25], ["Sn", "8f", 0, 0.1452, 0.0361]], "relaxed_in": "r²SCAN", "starting_structure": "a calculated one from the Alexandria database"}, "ground_state": {"method": "r²SCAN", "program": "our DFT code", "energy_above_hull_meV_per_atom": 25, "magnetic_order": "none"}, "run_times": {"this_property": ["Our DFT code, r²SCAN single point with Bader charges (16 atoms, 288 k-points): 23 s on 16 vCPUs (AMD EPYC)."]}}